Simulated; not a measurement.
{"formula": "RbPaTe3", "space_group": "P6_3/mmc", "property": "refractive index and optical absorption", "method": {"name": "r²SCAN+rVV10 by independent particles, moved to HSE06's gap, without excitons, local fields, phonons or spin–orbit coupling", "program": "dft"}, "notes": ["The remaining notes are on the crystal's structure and ground state.", "Few compounds of Pa have been made, so a missing competing phase is likelier than usual.", "The ground state's two gaps alone don't show whether spin–orbit coupling has inverted the bands."], "caution": "Some of these results are doubtful; see the notes after them.", "structure": {"cell": {"a": 7.973, "c": 7.452}, "sites": [["Rb", "2c", "1/3", "2/3", 0.25], ["Pa", "2a", 0, 0, 0], ["Te", "6h", 0.8291, 0.6582, 0.25]], "relaxed_in": "r²SCAN+rVV10", "starting_structure": "a calculated one, made by putting other elements into a structure from the Materials Project or the Crystallography Open Database and relaxing it with the learned potential PET-OMat"}, "values": {"refractive_index_at_589_nm": null, "onset_of_direct_absorption_at_1_per_μm_eV": null}, "ground_state": {"method": "r²SCAN+rVV10", "program": "dft", "energy_above_hull_meV_per_atom": 56, "magnetic_order": "none"}, "notes_on_the_results": {"notes": ["The unshifted direct gap is under 0.15 eV. The dipoles grow as one over that gap, and a shift doesn't shrink them, so the absorption near the edge can be far too high. So none of the figures in these notes is given as a value.", "Optical spectrum by independent particles, in the DFT code with r²SCAN+rVV10, without excitons, local fields, phonons or spin–orbit coupling. Every transition is moved up by 0.06 eV, which makes the least direct gap 0.15 eV, as in HSE06. That is also its band gap.", "The transition across r²SCAN+rVV10's least direct gap, at Γ, is forbidden or nearly so: its Kane energy 2|p|²/m is under 0.01 eV. The first one at that point whose mean Kane energy is 1 eV or more lies 1.96 eV higher.", "Averaged over polarisations, absorption reaches 1 per μm (10⁴ cm⁻¹) at 0.65 eV, which is 0.50 eV above the band gap of 0.15 eV, and 10 per μm at 1.17 eV. At 589 nm (2.10 eV) it is 38 per μm. Direct absorption that is under 1 per μm, but can still matter in a thick piece, begins at the least direct gap of 0.15 eV.", "The polarisations' onsets lie close together: their spread, from where one reaches 1 per μm to where all do, is 0.02 eV.", "Up to 7 eV, the mean ε₂, smoothed by 0.1 eV, has peaks of 5.3 at 1.2 eV, 10 at 2.0 eV and 6.0 at 3.6 eV.", "With the ions held, the mean permittivity is 9.75 in the static limit, for a long-wave index of 3.12 and a birefringence of 0.386. At 589 nm the mean refractive index is 2.66 (2.59 across c and 2.85 along c), with a birefringence of 0.257. That photon's energy lies above the direct gap, so the index there is the real part of a complex one, and can change fast with the wavelength. The mean index doesn't rise from 656 nm to 486, where it is 3.55 and 2.18, so it has no Abbe number.", "Sunlight (AM1.5G) offers 69.0 mA/cm² above the band gap of 0.15 eV, of which a film 500 nm thick on a mirror, with no reflection at its front, absorbs 60.3. With only the radiative loss of a perfect absorber with that gap, the film's efficiency would be 0.4%.", "With Pa, spin–orbit coupling could lower the edge by anything from almost nothing to about 1.2 eV, and no value from this spectrum is corrected for that. If p, d or f levels of Pa and Te form a band edge, spin–orbit coupling mixes them, which can brighten a weak or forbidden transition, though not one that parity forbids. r²SCAN+rVV10 misplaces the f levels of Pa, so the transitions from or to them are unreliable.", "The remaining notes are on the crystal's structure and ground state.", "The crystal's relaxation began in space group P6_3mc with 10 atoms in the primitive cell, and ended within 0.03 Å of the higher symmetry of space group P6_3/mmc.", "In r²SCAN+rVV10, a gap as narrow as this crystal's is often half the real one, or less."], "on_the_method": {"known_error": "Our tests don't cover a spectrum that fails its checks."}}, "run_times": {"this_property": ["HSE06 single point with band energies, 3 runs (10 atoms, 4×4×4 k-mesh): from 2.1 min (bands at 2 k-points) to 5.1 min (bands at 3 k-points) on 16 vCPUs (Intel Xeon), summing to 11 min.", "HSE06 single point (10 atoms, 4×4×4 k-mesh): 2.0 min on 16 vCPUs (Intel Xeon).", "r²SCAN+rVV10 single point with independent-particle optics (10 atoms, 6×6×6 k-mesh, 163 bands, k·p interpolation between the k-points): 4.1 min on 4 vCPUs (Intel Xeon).", "r²SCAN+rVV10 single point with independent-particle optics (10 atoms, 6×6×6 k-mesh, 1 k-point for the optics, 39 empty bands): 2.8 min on 4 vCPUs (Intel Xeon).", "Together these used 4.0 vCPU-hours."]}}